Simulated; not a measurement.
{"formula": "TiTa6Rh", "space_group": "Amm2", "property": "Bader charges", "method": {"name": "r²SCAN, with Bader's analysis of the density", "program": "our DFT code", "known_error": "In our tests on over 100 crystals, our DFT code's and VASP's mean charges of an element differed by 0.01 e in the median, and by about 0.3 e at most, in perchlorates, where our DFT code's match a calculation with all the electrons."}, "notes": ["Sites are numbered by element in the order of the structure's list, and are given only where an element's atoms differ by 0.05 e or more.", "A Bader charge is not an oxidation state: in a salt it's usually smaller, and in an alloy it also counts how the atoms share the space.", "Our own script averages the atoms' charges, and gives any maximum of the density on a bond between two like atoms of a non-metal or metalloid to those atoms.", "Electrons between the atoms, as in an electride, count as an atom's unless the density has a maximum there.", "The values leave out spin–orbit coupling."], "structure": {"cell": {"a": 3.267, "b": 9.215, "c": 9.142}, "sites": [["Ti", "2a", 0, 0, 0], ["Ta", "2a", 0, 0, 0.488], ["Ta", "2b", 0.5, 0, 0.7441], ["Ta", "4d", 0, 0.2467, 0.2408], ["Ta", "4e", 0.5, 0.2493, 0.492], ["Rh", "2b", 0.5, 0, 0.2407]], "relaxed_in": "r²SCAN", "starting_structure": "a calculated one from the Alexandria database"}, "values": {"mean_charges_e": {"Ti": 1.1, "Ta": 0.06, "Rh": -1.44}, "charges_of_unlike_sites_e": {"Ta1": 0.32, "Ta2": -0.17, "Ta3": 0.18, "Ta4": -0.09}, "mean_basin_volumes_Å3": {"Ti": 10.9, "Ta": 17.7, "Rh": 20.2}}, "ground_state": {"method": "r²SCAN", "program": "our DFT code", "energy_above_hull_meV_per_atom": 36, "magnetic_order": "none"}, "run_times": {"this_property": ["Our DFT code, r²SCAN single point with Bader charges (8 atoms, 640 k-points): 71 s on 4 vCPUs (AMD EPYC)."]}}